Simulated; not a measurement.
{"formula": "PbC12N4H10Cl2", "space_group": "P-1", "property": "effective masses", "method": {"name": "r²SCAN+rVV10 without spin–orbit coupling or phonons, as the bare bands' conductivity masses, averaged over each edge's carriers at 300 K", "program": "The DFT code and BoltzTraP2 26.3.1", "known_error": "We have no test on bands as narrow as its holes', whose masses depend strongly on the functional, and whose real carriers often hop as small polarons, while in our tests the electrons' masses of 12 semiconductors were 8% off HSE06's."}, "notes": ["A carrier's mass is the harmonic mean over directions.", "The distance to the next band is the least at one k-point, among the states within 0.1 eV of the edge.", "Spin–orbit coupling on its heavy atoms can change the masses markedly.", "Coordinates of k are in the reciprocal axes of the conventional cell.", "The remaining notes are on the crystal's structure and ground state.", "Without spin–orbit coupling, the gap in r²SCAN+rVV10 of a halide of Tl or Pb is typically about 10% too narrow."], "structure": {"cell": {"a": 4.014, "b": 8.847, "c": 10.913, "alpha": 110.56, "beta": 94.69, "gamma": 90.06}, "sites": [["Pb", "1a", 0, 0, 0], ["C", "2i", 0.0352, 0.4098, 0.803], ["C", "2i", 0.0889, 0.3062, 0.8722], ["C", "2i", 0.1731, 0.6421, 0.3138], ["C", "2i", 0.243, 0.5303, 0.383], ["C", "2i", 0.2426, 0.8948, 0.2823], ["C", "2i", 0.312, 0.7992, 0.3574], ["N", "2i", 0.0476, 0.8429, 0.1688], ["N", "2i", 0.4836, 0.5612, 0.4743], ["H", "2i", 0.0927, 0.4183, 0.3524], ["H", "2i", 0.1519, 0.5298, 0.8387], ["H", "2i", 0.2478, 0.3424, 0.964], ["H", "2i", 0.3485, 0.0167, 0.3112], ["H", "2i", 0.475, 0.8431, 0.4476], ["Cl", "2i", 0.4677, 0.7859, 0.8453]], "relaxed_in": "r²SCAN+rVV10", "starting_structure": "a measured one from the Crystallography Open Database"}, "values": {"electron_mass_mₑ": 2.8, "electron_masses_by_direction_mₑ": {"at 14° from [101]": 1.3, "at 17° from [1−1−1]": 3.8, "at 27° from [110]": 16}, "electron_mass_within_layers_mₑ": 2.4, "electron_density_of_states_mass_mₑ": 4.1, "effective_density_of_conduction_states_at_300_K_per_cm3": 2.1e+20, "conduction_bottom_at": "zone-boundary point k = (0, 0.5, −0.5)", "distance_to_the_next_conduction_band_eV": 1.0, "hole_mass_mₑ": 3.8, "hole_masses_by_direction_mₑ": {"at 27° from [110]": 2.5, "at 27° from [1−1−1]": 3.9, "at 18° from [1−11]": 7.6}, "hole_mass_within_layers_mₑ": 4.6, "hole_density_of_states_mass_mₑ": 6.2, "effective_density_of_valence_states_at_300_K_per_cm3": 3.8e+20, "valence_top_at": "near k = (0.15, 0.27, −0.23)", "distance_to_the_next_valence_band_eV": 0.22}, "ground_state": {"method": "r²SCAN+rVV10", "program": "dft", "energy_above_hull_meV_per_atom": 258, "magnetic_order": "none"}, "run_times": {"this_property": ["r²SCAN+rVV10 single point with band energies, 6 runs (29 atoms, 30 k-points): from 9 s (bands at 1 k-point) to 28 s (bands at 320 k-points) on 16 vCPUs (AMD EPYC), summing to 2.0 min.", "BoltzTraP2, band interpolation and Boltzmann transport (29 atoms, 3 bands, 500 irreducible k-points): 8 s on 4 vCPUs (AMD EPYC).", "Together these used 33 vCPU-minutes."]}}